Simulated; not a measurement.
{"compound": "Ba(C2H12B2N)2(dme)", "formula": "C8H34B4BaN2O2", "g_per_mol": 370.9, "ligands_with_charges_guessed_from_their_bond_lengths": {"C2H12B2N": "[BH3-][N+]([BH3-])(C)C, bound by 2 B and 4 H", "dme": "COCCOC, bound by 2 O"}, "crystal": "The start is a measured structure (at 193 K, Scott R. Daly et al., 2012, doi:10.1021/ic2016879; COD 4329399). As it's used here, it's in P2_1/c and is made of molecules that are joined by long bonds, with 4 C8H34B4BaN2O2 in a primitive cell.", "method": "Plane-wave PAW DFT in VASP 6.6.1, at 520 eV, without spin–orbit coupling. rev-vdW-DF2 relaxed the crystal, with its cell and in its starting symmetry unless a mode at Γ proved clearly unstable, and the free molecule. r²SCAN-D4, r²SCAN+rVV10 and, in all but the dearest crystals, PBE0-D4 are single points on those structures. The compound is taken to stay this crystal and to evaporate whole: melting, other crystal forms, the loss of a ligand and decomposition weren't calculated, so a value doesn't show that it can be sublimed. Each molecule is in a cube that keeps it over 9 Å from its images, with a dipole correction. The crystal's k-mesh is 2×2×1 for its energies, in a primitive cell of 10.2×10.6×17.2 Å, and repeats over at least 10.5 Å for its relaxation. PBE0's exact exchange is cut off at 7 Å in both phases. No larger or smaller molecule was tried in the vapour. Its vibrations weren't calculated, so it has no vapour pressure, and the crystal's stability is untested.", "known_errors": ["In a check against measurements, rev-vdW-DF2 met our marks for enthalpies and temperatures, but missed our mark for changes between like compounds. They're mostly halides, carbonyls, cyclopentadienyls and β-diketonates, with no amide or alkoxide. Some vibrations, single points and gases' shapes were redone after its first scores.", "On 69 measured crystals the enthalpy's mean error was 13% in rev-vdW-DF2, 13% in r²SCAN-D4, 19% in r²SCAN+rVV10 and 11% in PBE0-D4, with biases of +8%, +3%, +17% and +3%. Part of that is the measurements', as two of one compound differ by 13% on average, in the 39 that have several. In rev-vdW-DF2 the change between 92 like pairs was off by 14 kJ/mol (81% of its mean size), with the right sign in 40 of the 53 changes of 10 kJ/mol or more.", "On 29, the kelvins at which a measured pressure is reached were off by 8%, 12%, 8% and 12%, in that order of methods, and the pressures by a mean 1.0, 1.6, 1.0 and 1.7 powers of ten. For the 16 metal-organics, hypothetical packings included, log10 of the calculated pressure over the measured one averaged +1.2, +1.9, +0.1 and +2.4, and 9 M(acac)3's entropies of sublimation were 12 to 20% too high, which r²SCAN+rVV10's high enthalpies offset.", "Hypothetical packings were off by 24% in 25 enthalpies and 15% in 6 temperatures, in rev-vdW-DF2. The worst temperature, ZrBr4's, was off by -44%.", "A second DFT program, our DFT code, repeated 44 early crystals' static energies on the same structures. It differed by a mean 1.5% in r²SCAN+rVV10, but was always lower in rev-vdW-DF2: by 4 to 7% for compounds with carbon, and by up to 18% for halides.", "In small crystals, 680 eV (six tested) or finer grids (five) moved the static energies by 0.6% at most. Another 3 Å on the least vacuum and the mesh's least repeat (eleven) moved them by up to 0.3%, or 2% in SbI3. A larger cell for the vibrations moved six crystals' entropies by up to 1.6%, and their lowest optical modes by up to 7%, but in 39 whose first cell had forces of over 0.04 eV/Å it moved the entropy by up to 6%, and in 17 of those a low mode by 10 to 58%. ", "For a random 30 early molecules of over 35 atoms, a longer search of the gas's shapes, from another seed, gained at most 0.6 kJ/mol (0.3% of the static energy). "], "spin": {"net_unpaired_electrons": "0", "about": "No other spin of the crystal's own molecule was calculated."}, "sublimation": [{"change": "Ba(C2H12B2N)2(dme), crystal → Ba(C2H12B2N)2(dme), gas", "static_energy_kJ_per_mol": {"rev-vdW-DF2": 189.5, "r²SCAN-D4": 172.1, "r²SCAN+rVV10": 192.3, "PBE0-D4": 166.9, "range": "25.4 kJ/mol, 14% of their mean size"}, "enthalpy_at_298_K_kJ_per_mol_guessed_as_2RT_less": {"rev-vdW-DF2": 184.6, "r²SCAN-D4": 167.1, "r²SCAN+rVV10": 187.3, "PBE0-D4": 161.9, "range": "25.4 kJ/mol, 14% of their mean size"}}], "parts_of_the_first_static_energy_kJ_per_mol": {"parting_the_rigid_molecules_in_rev-vdW-DF2": 240.6, "their_relaxing_in_the_gas_in_rev-vdW-DF2": -51.1, "the_D4_term_of_r²SCAN-D4": 72.4, "the_D4_term_of_PBE0-D4": 120.8}, "in_rev-vdW-DF2": {"mean_bonds_Å": {"measured": {"Ba–O": 2.819, "Ba–B": 3.258}, "relaxed_crystal": {"Ba–O": 2.835, "Ba–B": 3.241}, "gas": {"Ba–O": 2.784, "Ba–B": 3.098}}, "crystal": {"density_g_per_cm3": 1.383, "short_contacts_between_molecules_Å": {"B···H": 2.57, "C···B": 3.45, "C···H": 2.78, "Ba···B": 3.38}, "space_group": "P2_1/c", "hall_symbol": "-P 2ybc", "cell_Å_and_degrees": [10.177, 17.208, 10.557, 90.0, 105.468, 90.0], "fractional_sites": "Ba 0.2639 0.5363 0.5326; O 0.3530 0.6931 0.5431; O 0.2278 0.6346 0.7358; N 0.3043 0.4949 0.1838; N 0.1559 0.3456 0.6688; C 0.4694 0.7119 0.4961; C 0.1210 0.6180 0.7976; C 0.3596 0.7333 0.6642; C 0.2336 0.7163 0.7084; C 0.2250 0.4325 0.1001; C 0.3910 0.5331 0.1093; C 0.1847 0.2691 0.6179; C 0.0848 0.3323 0.7726; B 0.2007 0.5561 0.2170; B 0.3986 0.4590 0.3146; B 0.0618 0.3953 0.5540; B 0.2965 0.3893 0.7303; H 0.4631 0.6765 0.4081; H 0.4686 0.7745 0.4720; H 0.5645 0.6979 0.5713; H 0.1186 0.5546 0.8104; H 0.1425 0.6467 0.8947; H 0.0215 0.6375 0.7348; H 0.4525 0.7144 0.7390; H 0.3658 0.7966 0.6492; H 0.2374 0.7503 0.7982; H 0.1408 0.7334 0.6317; H 0.1565 0.4582 0.0112; H 0.2948 0.3912 0.0713; H 0.1637 0.4020 0.1559; H 0.4496 0.5800 0.1689; H 0.4629 0.4904 0.0882; H 0.3271 0.5569 0.0163; H 0.2380 0.2781 0.5412; H 0.0885 0.2376 0.5756; H 0.2499 0.2345 0.6983; H 0.0631 0.3882 0.8122; H 0.9875 0.3022 0.7303; H 0.1498 0.2969 0.8519; H 0.2667 0.6059 0.2917; H 0.1250 0.5204 0.2704; H 0.1338 0.5864 0.1150; H 0.3276 0.4227 0.3721; H 0.4826 0.4149 0.2877; H 0.4579 0.5132 0.3835; H 0.0430 0.4594 0.5979; H 0.1179 0.4014 0.4646; H 0.9523 0.3613 0.5123; H 0.2722 0.4541 0.7689; H 0.3643 0.3508 0.8222; H 0.3566 0.3949 0.6436"}, "gas": {"Ba(C2H12B2N)2(dme)": {"search": "The learned potential OrbMol-v2 relaxed 16 shaken starts, with any groups turned, and no other isomer tried. DFT relaxed the shape that it has in the crystal's start, and the potential's lowest. The first ended lower, by 0.5 kJ/mol.", "ligand_atoms_at_bonding_distance": "Ba has 4 B and 8 H and 2 O", "dipole_D": 6.13, "structure_Å": "Ba 0.208 -0.004 -0.294; O -0.106 -0.530 2.422; O -2.244 0.571 0.892; N 1.870 3.268 -0.134; N -0.531 -3.292 -1.753; C 0.670 -1.612 2.965; C -3.000 1.653 0.322; C -1.474 -0.575 2.850; C -2.194 0.641 2.325; C 2.219 4.117 -1.303; C 2.319 3.964 1.099; C 0.446 -4.164 -2.455; C -1.852 -3.972 -1.758; B 0.285 3.095 -0.074; B 2.656 1.880 -0.255; B -0.662 -1.916 -2.559; B -0.061 -3.099 -0.242; H 1.697 -1.485 2.598; H 0.668 -1.562 4.067; H 0.274 -2.584 2.627; H -2.996 1.508 -0.766; H -4.040 1.622 0.689; H -2.538 2.624 0.568; H -1.949 -1.503 2.478; H -1.517 -0.571 3.956; H -3.224 0.656 2.731; H -1.675 1.568 2.634; H 1.707 5.088 -1.223; H 3.308 4.265 -1.342; H 1.891 3.611 -2.220; H 2.067 3.343 1.968; H 3.409 4.112 1.065; H 1.808 4.935 1.186; H 1.425 -3.670 -2.458; H 0.120 -4.326 -3.494; H 0.528 -5.128 -1.930; H -2.582 -3.334 -1.243; H -2.183 -4.134 -2.795; H -1.777 -4.935 -1.230; H 0.016 2.403 0.913; H -0.090 2.536 -1.115; H -0.254 4.185 0.021; H 2.297 1.323 -1.299; H 3.855 2.087 -0.287; H 2.374 1.188 0.734; H -1.493 -1.204 -1.977; H 0.449 -1.372 -2.574; H -1.031 -2.137 -3.697; H -0.896 -2.387 0.327; H 0.015 -4.181 0.317; H 1.051 -2.553 -0.241"}}}, "run_times": ["r²SCAN single point on a molecule, to choose its spin, in VASP (51 atoms): 56 s on 16 vCPUs (AMD EPYC).", "rev-vdW-DF2 relaxation of a crystal and its cell in VASP (204 atoms): 1,067 s on 32 vCPUs (AMD EPYC).", "single points on a crystal, up to r²SCAN+rVV10, in VASP (204 atoms): 752 s on 32 vCPUs (Intel Xeon).", "single points on a crystal, up to PBE0, in VASP (204 atoms): 3,089 s on 32 vCPUs (AMD EPYC).", "rev-vdW-DF2 single point on a molecule in its crystal's shape, in VASP (51 atoms): 137 s on 16 vCPUs (AMD EPYC).", "a search of a molecule's shapes, with the learned potential OrbMol-v2 (51 atoms): 37 s on 8 vCPUs (Intel Xeon).", "rev-vdW-DF2 relaxation of a molecule in VASP, 2 runs (51 atoms): 1,496 to 2,357 s each on 16 vCPUs (AMD EPYC).", "single points on a molecule, up to r²SCAN+rVV10, in VASP (51 atoms): 555 s on 16 vCPUs (AMD EPYC).", "single points on a molecule, up to PBE0, in VASP (51 atoms): 305 s on 16 vCPUs (AMD EPYC)."]}